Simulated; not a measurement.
{"property": "adsorption energy", "adsorbate": "NMe3", "adsorbate_name": "trimethylamine", "adsorbate_formula": "C3H9N", "surface": "W(110), with half a layer of O in threefold hollows (2×1)", "series": ["Adsorption of ammonia and the methylamines on W(110), with half a layer of O in threefold hollows (2×1), changing the number of methyl groups", "Adsorption of NMe3 on metals with adsorbed O, changing the metal, with its usual cover of O"], "definition": "The energy of the slab with one adsorbate, less those of the relaxed clean slab and the free adsorbate, so that a negative one means binding. It has no zero-point, thermal or spin–orbit term.", "method": "Plane-wave PAW DFT, with a dipole correction and Gaussian smearing of 0.2 eV, extrapolated to none. r²SCAN+rVV10 relaxed the slabs at a cutoff of 570 eV with a Γ-centred 3×3 mesh. rev-vdW-DF2 and vdW-DF2 each relaxed the lowest structure and its references again, with no search of its own (so a looser form may be lower in it) and with the slab scaled to its own lattice, at 510 eV (570 for vdW-DF2). The free adsorbate is in a box, at Γ with 0.01 eV of smearing, relaxed from a conformer that the learned potential OrbMol chose. The DFT code's cutoffs are the middle of a smooth edge, and its single points have its search for lower electronic states. The slab's runs have no spin.", "slab": "The slab was cut from the bulk crystal, with 4 atomic layers. The lowest 2 are held at the bulk's places. Its cell has 64 W and 8 O, and one adsorbate on one side, which is 0.88 per nm².", "search": "The learned potential PET-MAD with D3 and another learned potential proposed poses from 240 starts and 48 further moves. DFT took a few steps in 10 trials, and went on to relax 4. The search was for the whole molecule, and didn't look for its reactions, whose products may lie much lower. Starts were put in contact, so a barrier may lie between the gas and a structure here.", "known_errors": "This sort of face wasn't checked against measurements. On others r²SCAN+rVV10 mostly bound small adsorbates too strongly, with mean errors of 23% for atoms, radicals and CO on bare metals, 31% for other molecules there and 41% on bare conducting compounds. Against the RPA on its own structures, on Cu, Ru, Mo and TiN, r²SCAN+rVV10 bound molecules more strongly by 0.42 eV on average (44%, in 38 cases), and atoms and radicals by 0.45 eV (12%, in 17). rev-vdW-DF2 did so by 21% and 13%. In 70 random cases, two searches that were at least as thorough as this one differed by over 0.05 eV in five (by up to 1.2 eV, or about 50%), and in a sixth only one of them found a minimum with the molecule whole. So a lower structure is missed in a few per cent or more. In 25 cases, 1.3 to 2 times the area moved the energy by 0.02 eV on average (1%), and 0.19 at most. On ten metallic faces two more held layers moved CO's and O's energies by 0.06 eV on average (2%), and by 0.13 at most.", "adsorption_energy_eV": {"r²SCAN+rVV10": -1.01, "rev-vdW-DF2": -0.85, "vdW-DF2": -0.74}, "agreement": "The 3 functionals agree on the sign. They span 0.27 eV, or 27% of r²SCAN+rVV10's value.", "log10_of_the_desorption_rate_per_s": {"about": "Only an estimate, which takes the binding energy for the barrier. Its prefactor of 1e16 per second is assumed, and could be off by two or three powers of ten. Each 0.1 eV of error in the energy is about another, and r²SCAN+rVV10 mostly binds too strongly, so the true rate is probably higher, and may lie outside the range. A reaction may come first.", "150 °C": {"r²SCAN+rVV10": 4, "range_over_the_functionals": [4, 7]}, "300 °C": {"r²SCAN+rVV10": 7, "range_over_the_functionals": [7, 9]}}, "in_r²SCAN+rVV10": {"geometry": {"about": "A bond here is a distance within 0.4 Å of the sum of two covalent radii, or 0.3 Å with H.", "binding": "Its N is bonded to 1 W of the surface.", "bonds_to_the_surface": {"adsorbate N (which had bonds to 3 C) to surface W (which had 1 O among its neighbours)": {"ang": [2.64], "bond_index_ICOBI": [0.26]}}, "height_of_its_lowest_N_over_the_outermost_O_ang": 1.62, "its_most_changed_bonds_free_and_adsorbed_ang": {"C–N": [[1.449, 1.477], [1.449, 1.475], [1.45, 1.473]]}, "angles_free_and_adsorbed_deg": {"at its bonded N": [[110.8, 110.8, 110.8], [106.4, 106.9, 108.1]]}, "largest_move_in_the_slab_but_for_H_ang": {"W": 0.21}, "shortest_distance_to_its_periodic_images_ang": 6.77}, "parts_of_the_energy_eV": {"straining_the_slab": 0.31, "straining_the_adsorbate": 0.08, "joining_the_two_in_those_shapes": -1.4}, "rVV10's_term_within_the_whole_eV": -0.48, "bader_charges_e": {"net_on_the_adsorbate's_atoms": 0.12, "at_its_closest_bonds_before_and_after": {"adsorbate N (which had bonds to 3 C)": [-1.03, -1.05], "surface W (which had 1 O among its neighbours)": [0.38, 0.54]}}, "dipole_of_the_free_adsorbate_debye": 0.49, "work_function_clean_and_covered_eV": [5.13, 4.19], "d_band_centre_of_the_clean_site_from_the_fermi_level_eV": {"W": -0.18}, "other_relaxed_structures": [{"binding": "Its H is near enough to the surface's W for a long or partial bond.", "closest_bonds": ["adsorbate H (which had bonds to 1 C) to surface W (which had 1 O among its neighbours), 2.36 Å"], "energy_from_the_same_zero_eV": -0.63}], "structure": {"about": "In Å, from the slab's nearest atom, with z along the outward normal.", "cell_ang": [[10.951, 0.0, 0.0], [-3.65, 10.325, 0.0], [0.0, 0.0, 29.0]], "adsorbate": ["C -2.04 0.40 2.06", "N -1.96 -0.99 1.60", "C -0.80 -1.63 2.25", "C -3.15 -1.68 2.11", "H -1.14 0.95 1.78", "H -2.91 0.89 1.62", "H -2.15 0.42 3.15", "H -0.75 -2.68 1.97", "H -0.91 -1.54 3.34", "H 0.12 -1.14 1.94", "H -4.06 -1.21 1.74", "H -3.16 -1.63 3.21", "H -3.15 -2.73 1.81"], "nearest_atoms_of_the_slab": ["O 0.00 0.00 0.00", "O -4.71 -2.68 -0.04", "O -1.00 2.52 -0.03", "O 0.82 -2.65 -0.03", "O -5.58 -0.09 -0.02", "W -1.57 -0.94 -1.01", "W -4.20 -1.02 -1.18", "W -2.46 1.69 -1.23", "W -3.27 -3.59 -1.17", "O -3.77 -5.24 -0.02", "W -0.65 -3.48 -1.22", "W 1.30 -1.00 -1.19", "W 0.40 1.59 -1.19", "W -5.08 1.57 -1.17"]}}, "as_the_other_functionals_relaxed_it": {"rev-vdW-DF2": {"lattice_longer_by_percent": 0.3, "bond_from_its_N_to_W_ang": 2.69}, "vdW-DF2": {"lattice_longer_by_percent": 2.7, "binding": "No atom of it is within bonding distance of the surface, and it has no ordinary hydrogen bond.", "distance_from_its_N_to_W_ang": 3.06}}, "orbital_levels_from_the_vacuum_eV": {"about": "An empty level within 1.2 eV of the vacuum is left out.", "r²SCAN+rVV10": {"free_adsorbate": {"highest_filled": -5.11}}}, "runs_below": "They are those on the slab with its adsorbate, and any that ran out of memory. The references' had like inputs, and are left out with their warnings. The first steps were stopped after six on purpose, which the DFT code can call a failure.", "run_times": ["relaxations with a learned potential, and not DFT (85 atoms): 21 s on one shared H100.", "search for poses with the learned potential PET-MAD-S 1.6.0 and D3 (85 atoms): 697 s on 16 vCPUs (AMD EPYC).", "r²SCAN+rVV10 first steps from several poses in the DFT code, 3 runs (85 atoms): 1,470 to 6,226 s each on 8 vCPUs (Intel Xeon).", "r²SCAN+rVV10 relaxation, 4 runs (85 atoms): 190 to 4,013 s each on 8 vCPUs (AMD EPYC, Intel Xeon).", "r²SCAN+rVV10 single point, 4 runs (85 atoms): 182 to 583 s each on 16 vCPUs (AMD EPYC, Intel Xeon).", "run in the DFT code that needed more memory, 2 runs: 323 to 581 s each on 8 vCPUs (Intel Xeon).", "rev-vdW-DF2 relaxation (85 atoms): 516 s on 8 vCPUs (Intel Xeon).", "rev-vdW-DF2 single point (85 atoms): 60 s on 16 vCPUs (AMD EPYC).", "vdW-DF2 relaxation (85 atoms): 646 s on 16 vCPUs (AMD EPYC).", "vdW-DF2 single point (85 atoms): 139 s on 16 vCPUs (AMD EPYC)."]}